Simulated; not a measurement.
{"property": "binding energies and charge levels of a defect pair", "host": "wurtzite GaN", "formula": "GaN", "space_group": "P6_3mc", "defect": "Sc on a site of Ga next to Sn on a site of Ga", "symbol": "Sc_Ga–Sn_Ga", "method": "The defects' values and the gaps are calculated by DFT, and not measured. The main ones are the hybrid HSE06's, with r²SCAN's beside them where those were obtained. The program is the DFT code, a plane-wave PAW code, at 420 eV, with one mean-value k-point in each supercell. In every functional the cell is held at r²SCAN's lattice, and the host's sites and the distances between them are r²SCAN's. At each charge r²SCAN relaxed many starts in the small cell (sites, bonds made or broken, spins and random moves), and the best of those in the main cell. HSE06 then relaxed the best few at the charges that might be stable, with further starts where a carrier might settle on one atom. Charged cells have Kumagai and Oba's correction (Phys. Rev. B 89, 195205), by our own code, with the static permittivity. Band edges are the perfect crystal's in the same functional, a hybrid's from a coarse mesh plus r²SCAN's change to a fine one, and they aren't shifted to the measured gap. As a check of the size, r²SCAN's lowest structures were relaxed again in the large cell. There is no spin–orbit coupling, dispersion term or vibrational energy. Each run's spin is collinear and fixed. Open shells with no net spin were tried only on dangling bonds in a covalent crystal, or where some moments had turned over by themselves. Holes on separate anions were mostly tried only with parallel spins, so their net spin is undecided.", "known_error": "Against 60 measured levels of pairs, most of them in Si and none a deep one in an oxide, this method's HSE06 missed by 0.09 eV on average and by at most 0.42, so close levels or spins may be in the wrong order, and 14 of the 60 came out metastable or at or beyond a band's edge. Against 18 measured binding energies HSE06 missed by 0.21 eV on average and by at most 0.74, nearly always binding too strongly. Other functionals' values weren't checked against measurements. Levels in wide-gap oxides and nitrides are probably less sure, since they move with the share of exact exchange. The large cell moved about 95% of r²SCAN's levels and bindings by 0.09 eV or less, though it tends to move a layered host's further. Searching 61 defects again, with three times the random moves, found a lower state in HSE06 for 5 of them, by 0.2 to 0.5 eV, and at 7 of 183 stable charges.", "definitions": "The two parts are nearest neighbours of their kinds of site, and an interstitial lies beside its partner or on an atom beside it. A binding energy is the separate parts' energy less the pair's, so it's positive where they attract. At a fixed charge the parts share it in the cheapest way that their counted states allow, which may leave a hole (h⁺) or an electron (e⁻) to the crystal. At a given Fermi level each has its own stable charge, and electrons come and go at that level. A neutral defect is the lowest of its neutral state and its charged ones with their carriers given to the crystal, at the band's edge or self-trapped. Each charge has the lowest sites, shape and spin that were found for it, so a level may join states on unlike sites. Levels are thermodynamic. Stable charges, structures and unlabelled values are HSE06's. A level at or just beyond an edge is of a localised state, and may lie inside the real gap, above all where HSE06's is too narrow. Another functional's values are for the same charges, from its own valence band, and may lie outside its own gap. They're left out where no such state was obtained in it, or its lowest isn't counted. A state isn't counted if a carrier has over 30% of its weight spread on the far half of the atoms, so shallow, hydrogen-like levels are missing, and such a donor or acceptor shows as charged across the gap. Nor is one in which the host breaks down at an extreme charge, by joining its anions with more holes than the parts bring or by further atoms leaving their sites, though most that have a milder charge's shape do count, as do most pairs with v_O at +2. Such states weren't searched in full. A state's energy is its cell's less the perfect cell's, with its electrons exchanged at the valence band's top and no reservoir for its atoms. Its nearest atoms are in Å from its middle. An atom's moment is the spin in its share of the cell, which can be a neighbour's dangling bond's. A small v is a vacancy.", "notes_with_values_in_HSE06_unless_they_name_another_method": [], "band_gap_eV": {"HSE06": 3.2, "r2SCAN": 2.35}, "binding_energies": {"at_fixed_charge": [{"reaction": "Sc_Ga(0) + Sn_Ga(+1) → Sc_Ga–Sn_Ga(+1)", "binding_eV": {"HSE06": 0.0, "r2SCAN": 0.0, "r2SCAN_in_the_large_cell": 0.01}}], "by_fermi_level_in_HSE06": [{"fermi_level": "the valence band's top", "reaction": "Sc_Ga(0) + Sn_Ga(+1) → Sc_Ga–Sn_Ga(+1)", "binding_eV": {"HSE06": 0.0}}, {"fermi_level": "mid-gap", "reaction": "Sc_Ga(0) + Sn_Ga(+1) → Sc_Ga–Sn_Ga(+1)", "binding_eV": {"HSE06": 0.0}}, {"fermi_level": "the conduction band's bottom", "reaction": "Sc_Ga(0) + Sn_Ga(+1) → Sc_Ga–Sn_Ga(+1)", "binding_eV": {"HSE06": 0.0}}], "between_neutral_defects_in_HSE06": {"binding_eV": {"HSE06": 0.0}, "with_their_carriers_in_the_crystal": ["Sc_Ga–Sn_Ga(+1)", "Sn_Ga(+1)"]}, "further_apart_in_r2SCAN": {"charge": 1, "about": "Some pairings beyond nearest neighbours, on the nearest pair's kinds of site, each relaxed once at its spin, with no search. A negative energy means that it's bound more strongly.", "pairings": [{"sites_apart_Å": 4.5, "energy_above_the_nearest_pair_eV": {"r2SCAN": -0.01}}, {"sites_apart_Å": 4.5, "energy_above_the_nearest_pair_eV": {"r2SCAN": 0.0}}]}}, "stable_charges_in_HSE06": [1], "charge_transition_levels": [], "parts_alone": {"Sc_Ga": {"stable_charges_in_HSE06": [0], "charge_transition_levels": []}, "Sn_Ga": {"stable_charges_in_HSE06": [1], "charge_transition_levels": []}}, "states": [{"method": "HSE06", "charge": 1, "stable_for_fermi_levels_eV": [0.0, 3.2], "net_spin_μB": 0, "structure": "One Sc lies on a 4-fold site of Ga, with 4 N at 2.04 to 2.10 Å. One Sn lies on a 4-fold site of Ga, with 4 N at 2.03 to 2.04 Å. Those two atoms are 3.29 Å apart.", "energy_eV": {"HSE06": -599.416}, "of_which_Kumagai_Oba_correction_eV": 0.279, "nearest_atoms": ["Sc -0.81 0.47 -1.35", "Sn 0.81 -0.47 1.35", "N -0.86 0.50 0.74", "N -0.79 2.43 -1.92", "N 2.48 0.50 0.68", "N -2.50 -0.53 -1.92", "N 0.81 -2.39 0.68", "N 0.81 -0.47 3.40", "N 0.91 -0.52 -1.88"], "next_state_found": {"method": "HSE06", "higher_by_eV": {"HSE06": 0.04}, "net_spin_μB": 0, "structure": "One Sc lies on a 4-fold site of Ga, with 4 N at 2.04 to 2.08 Å. One Sn lies on a 4-fold site of Ga, with 4 N at 2.03 to 2.04 Å. Those two atoms are 3.26 Å apart."}}], "search": {"charges_tried": [-1, 0, 1, 2, 3], "r2SCAN_relaxations_in_the_small_cell": 214, "r2SCAN_relaxations_in_the_main_cell": 13, "HSE06_relaxations": 2}, "host_crystal": {"lattice": "relaxed in r²SCAN", "primitive_cell_Å": ["3.1830 0.0000 0.0000", "-1.5915 2.7566 0.0000", "0.0000 0.0000 5.1833"], "atoms_Å": ["Ga 0.0000 1.8377 0.0001", "Ga 1.5915 0.9189 2.5917", "N 0.0000 1.8377 1.9530", "N 1.5915 0.9189 4.5447"], "static_permittivity_in_r2SCAN_xx_yy_zz": [9.6, 9.6, 10.6], "supercells": {"small": {"atoms": 72, "nearest_image_Å": 9.9}, "main": {"atoms": 156, "nearest_image_Å": 12.6, "matrix": [[3, -1, 1], [-2, -3, 2], [1, -2, -2]], "k_point": [0.23, 0.27, 0.25]}, "large": {"atoms": 312, "nearest_image_Å": 16.4}}}, "run_times": ["search of many r²SCAN relaxations, four at a time, in the small cell, 8 runs (72 atoms): 530 to 1,033 s each on 16 vCPUs (AMD EPYC).", "r²SCAN relaxation, in the main cell, 18 runs: 49 to 218 s each on 8 vCPUs (AMD EPYC, Intel Xeon).", "HSE06 band edges, in the primitive cell (4 atoms): 11 s on 32 vCPUs (AMD EPYC).", "r²SCAN band edges, in the primitive cell, 2 runs (4 atoms): 6 to 9 s each on 32 vCPUs (AMD EPYC).", "HSE06 relaxation, in the main cell, 3 runs: 6 s each on one H100.", "r²SCAN relaxation, in the large cell: 58 s on 32 vCPUs (AMD EPYC).", "r²SCAN relaxation, in the large cell: 6 s on one H100."]}